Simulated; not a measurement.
{"formula": "V2O3", "space_group": "P-1", "property": "refractive index and optical absorption", "method": {"name": "r²SCAN+U by independent particles, moved to HSE06's gap, without excitons, local fields, phonons or spin–orbit coupling", "program": "dft", "known_error": "We have no test on magnets, and in our tests on 54 other crystals with direct gaps over 1.2 eV, it missed the refractive index measured below the gap by 3% on average."}, "notes": ["HSE06 can hold up moments and open a false gap in a compound that is really a metal, as many with one d electron or a mixed valence are.", "The onsets share the error of HSE06's gap. In our tests on seven magnetic oxides of Ti or V, HSE06's gap was 0.9 to 2.2 eV wider than the measured one.", "The remaining notes are on the crystal's structure and ground state.", "In our tests on oxides, the gap in r²SCAN with a U missed measured ones by 0.5 eV on average, and was about as often too wide as too narrow.", "r²SCAN+U can choose the wrong magnetic order, or give one to a crystal that really has none.", "With a U, an order of the d orbitals can distort a crystal far more than it really does."], "caution": "Some of these results are doubtful; see the notes after them.", "structure": {"cell": {"a": 5.074, "b": 5.084, "c": 5.579, "alpha": 90.75, "beta": 116.88, "gamma": 119.15}, "sites": [["V", "1a", 0, 0, 0], ["V", "1g", 0, 0.5, 0.5], ["V", "2i", 0.3848, 0.1937, 0.5726], ["O", "2i", 0.1048, 0.8895, 0.7237], ["O", "2i", 0.1737, 0.7894, 0.275], ["O", "2i", 0.4922, 0.6044, 0.7204]], "relaxed_in": "r²SCAN+U (U = 1 eV on V)", "starting_structure": "a calculated one from the Alexandria database"}, "values": {"refractive_index_at_long_wavelengths": 2.33, "electronic_permittivity": 5.44, "refractive_index_at_589_nm": 2.55, "refractive_index_at_589_nm_by_polarisation": {"at 57° from b": 2.28, "perpendicular to the ab plane": 2.56, "at 28° from a": 2.8}, "birefringence_at_long_wavelengths": 0.299, "birefringence_at_589_nm": 0.514, "abbe_number": null, "onset_of_direct_absorption_at_1_per_μm_eV": 2.46, "onset_above_band_gap_eV": 0.1, "onset_of_direct_absorption_at_10_per_μm_eV": 2.62, "direct_absorption_at_589_nm_per_μm": 0, "efficiency_of_an_ideal_solar_cell_0.5_μm_thick_by_direct_absorption_percent": 12.5}, "ground_state": {"method": "r²SCAN+U", "program": "dft", "energy_above_hull_meV_per_atom": 62, "magnetic_order": "antiferromagnetic"}, "notes_on_the_results": {"notes": ["Every transition is moved up by 1.44 eV, which makes the least direct gap 2.46 eV, as in HSE06. The band gap in HSE06 is 2.36 eV, and without phonons nothing is absorbed between the two.", "The transition across r²SCAN+U's least direct gap is weak: its Kane energy 2|p|²/m is 0.06 eV, as a mean over polarisations. No transition at that point up to 3.0 eV higher has a mean Kane energy of 1 eV.", "Some polarisation reaches 1 per μm at 2.46 eV, and at 2.61 eV all of them do, a spread of 0.15 eV. The first polarisation lies at 32° from c and the last at 52° from b, 89° apart.", "Up to 9 eV, the mean ε₂, smoothed by 0.1 eV, has a peak of 4.3 at 3.0 eV.", "The mean index rises by 0.4578 from 656 to 486 nm, for an Abbe number of 3.4, which doesn't count, since the crystal absorbs at or near those wavelengths.", "Sunlight (AM1.5G) offers 8.0 mA/cm² above the band gap of 2.36 eV, of which a film 500 nm thick on a mirror, with no reflection at its front, absorbs 6.6 by direct transitions. With only the radiative loss of a perfect absorber with that gap, a film's efficiency would be 12.5%. That is as uncertain as the absorption near the edge.", "The shift exceeds the gap that it corrects, so the strength of the absorption near the edge is uncertain. Where that absorption is strong, the index is uncertain too, even at long wavelengths. In a magnet one shift for all transitions is crude, and those within an ion's own shell, which colour many such crystals, are missing.", "The remaining notes are on the crystal's structure and ground state.", "The crystal's relaxation began in space group R-3 with 10 atoms in the primitive cell, and didn't keep that symmetry.", "The crystal lies 62 meV per atom above another structure of this formula, a measured one (COD 1532125) in space group C2/c.", "Against the structure on which the magnetic orders were first compared, the lowest one's relaxation strains the crystal by up to 1.1% and shifts atoms by up to 0.05 Å."]}, "run_times": {"this_property": ["HSE06 single point with band energies (20 atoms, 32 k-points, bands at 2 k-points, spin-polarised): 82 s on 16 vCPUs (Intel Xeon).", "r²SCAN+U single point with independent-particle optics (20 atoms, 400 k-points, 179 bands, k·p interpolation between the k-points, spin-polarised): 2.9 min on 16 vCPUs (AMD EPYC).", "r²SCAN+U single point with independent-particle optics (20 atoms, 400 k-points, 1 k-point for the optics, 65 empty bands, spin-polarised): 4.3 min on 16 vCPUs (AMD EPYC).", "Together these used 2.3 vCPU-hours."]}}